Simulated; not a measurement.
{"formula": "NbV3(PO4)6", "space_group": "P1", "property": "magnetic ground state among collinear orders", "method": {"name": "r²SCAN+U (U = 1 eV on V)", "program": "dft", "known_error": "On oxides and halides with a U in our tests, it told rightly whether a magnet has a net moment or is an antiferromagnet in 158 of 184, missed measured ordered moments by 0.3 μB on average, and gave an order to 10 of 11 that really have none. Its competing phases and elements may have used one too. Put on one zero, their energies agreed within 0.13 meV per atom in nine of ten, but about one magnetic run in fifty ended in another state."}, "notes": ["The moments are spins alone, and a site's is that within a sphere whose radius is about 0.4 of its atom's shortest bond.", "A label such as V3 counts that element's sites, in the structure's order.", "A U can give moments to a compound with one d electron that really has none, as it does the metal SrVO₃, and VO₂, whose ions really pair.", "With a U, an order of the d orbitals can distort a crystal far more than it really does."], "caution": "Some of these results are doubtful; see the notes after them.", "values": {"magnetic_order": "ferromagnetic", "kind_of_order_is_decided_in_this_method": false, "net_moment_μB_per_formula_unit": 2.0, "magnetisation_T": 0.052, "site_moments_μB": {"V3": 0.78, "V2": 0.09, "V1": 0.8, "O12": -0.03}, "list_of_orders_from_another_structure_or_filling": [{"order": "parallel spins", "energy_meV_per_magnetic_atom": 0}, {"order": "spins opposed in none of the V–V pairs at 6.06 Å and all at 6.09 Å", "energy_meV_per_magnetic_atom": 0.2}, {"order": "spins opposed in 1/3 of the V–V pairs at 6.06 Å and 2/3 at 6.09 Å", "energy_meV_per_magnetic_atom": 0.5}, {"order": "spins opposed in 1/3 of the V–V pairs at 6.06 Å and 1/3 at 6.09 Å", "energy_meV_per_magnetic_atom": 0.7}, {"order": "spins opposed in all of the V–V pairs at 6.06 Å and all at 6.09 Å", "energy_meV_per_magnetic_atom": 1.7}]}, "structure": {"cell": {"a": 8.431, "b": 8.467, "c": 8.698, "alpha": 118.77, "beta": 90.26, "gamma": 119.86}, "sites": [["Nb", "1a", 0, 0, 0], ["V", "1a", 0.2871, 0.5741, 0.8497], ["V", "1a", 0.5023, 0.0022, 0.504], ["V", "1a", 0.7819, 0.5666, 0.3439], ["P", "1a", 0.1068, 0.7711, 0.1716], ["P", "1a", 0.1768, 0.781, 0.6687], ["P", "1a", 0.4021, 0.5152, 0.1784], ["P", "1a", 0.6079, 0.4958, 0.6716], ["P", "1a", 0.6605, 0.0643, 0.1696], ["P", "1a", 0.8912, 0.0624, 0.6614], ["O", "1a", 0.0106, 0.6659, 0.4996], ["O", "1a", 0.08, 0.2655, 0.7061], ["O", "1a", 0.1037, 0.9426, 0.1526], ["O", "1a", 0.1394, 0.6296, 0.0002], ["O", "1a", 0.1577, 0.9382, 0.8425], ["O", "1a", 0.1769, 0.6101, 0.6837], ["O", "1a", 0.2063, 0.3116, 0.1403], ["O", "1a", 0.2712, 0.8998, 0.3478], ["O", "1a", 0.3688, 0.9276, 0.6501], ["O", "1a", 0.4001, 0.5419, 0.0197], ["O", "1a", 0.4396, 0.7124, 0.3612], ["O", "1a", 0.4425, 0.5223, 0.7123], ["O", "1a", 0.4846, 0.8854, 0.9974], ["O", "1a", 0.5521, 0.2769, 0.6412], ["O", "1a", 0.5562, 0.474, 0.198], ["O", "1a", 0.6251, 0.0598, 0.341], ["O", "1a", 0.6387, 0.4961, 0.5018], ["O", "1a", 0.7254, 0.0932, 0.6458], ["O", "1a", 0.7275, 0.2827, 0.2019], ["O", "1a", 0.7914, 0.6783, 0.8405], ["O", "1a", 0.8294, 0.0369, 0.1398], ["O", "1a", 0.8486, 0.8641, 0.4802], ["O", "1a", 0.8898, 0.0292, 0.8216], ["O", "1a", 0.9148, 0.6223, 0.1797]], "relaxed_in": "r²SCAN+U (U = 1 eV on V)", "starting_structure": "a calculated one from the Materials Project"}, "ground_state": {"method": "r²SCAN+U", "program": "dft", "energy_above_hull_meV_per_atom": 14}, "notes_on_the_results": {"notes": ["By their coarse meshes of k-points, the list's energies can be several meV off.", "The runs in the list of orders had another structure, spin state or filling of the orbitals than the ground state, so their energies don't measure the coupling of its spins.", "The crystal's relaxation began in space group R3 with 34 atoms in the primitive cell, and didn't keep that symmetry.", "The magnetic order is undecided, since the lowest states are too close to rank with confidence. One of them has opposed spins and no net moment, and the values are for another.", "This is the lowest state found from nine collinear starts. The list's distances and energies, per magnetic atom, are from rougher runs with fewer k-points, on the structure to which parallel spins first relaxed. With the two compared states relaxed and with the full k-points, the best other state lies 1.0 meV per magnetic atom higher. The gap depends on the order: in r²SCAN+U and on the same k-points, another state, with opposed spins and no net moment, has a gap that is 0.06 eV wider. In the rougher runs, an opposed order at +1.7 meV per magnetic atom has a gap in r²SCAN+U that is 0.19 eV wider than parallel spins'. The list leaves out further states, from +1.3 up. The atoms that count as magnetic here are 2/3 of the V.", "Parallel spins gain 33 meV per magnetic atom by a distortion that changes the crystal's symmetry, to which an opposed order led, and the comparison allows for that.", "The electrons with a U may settle in several states, and this is the lowest that a search found in this cell. The orbitals with a U have less symmetry than the starting structure, and the atoms were free to follow."]}}